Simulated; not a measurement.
{"material": "Cr(110) on Al-ended V₂AlC(0001) (211 MAX structure)", "family": "metal films on conducting carbides and nitrides", "design": {"metal": "Cr(110)", "substrate": "V2AlC(0001):Al"}, "interface": "Cr(110) on Al-ended V₂AlC(0001) (211 MAX structure)", "metal_structure": "bcc", "model": "A clean film on a clean face, at 0 K. It is strained to a common cell with at least six of its atoms to a layer, and never to a smaller one or a multiple of that, even where the two lattices match, so it usually meets the face at many different sites. The work of adhesion is the work to part them, or twice the metal's surface energy if that is less. The contact angle follows from it by the Young–Dupré equation.", "method": "r²SCAN+rVV10 with PAW at 450 eV, in our DFT code. The learned potential PET-MAD searched for the face's reconstruction and the film's placing, and DFT relaxed the lowest that it found, with the ceramic's lower half held and the film's outer layers rigid. There is no dipole correction. Each material's crystal and surface energy, and an insulator's band edges, were calculated once beforehand, and aren't among this design's timed runs.", "check_against_measurements": {"summary": "The work of adhesion was compared with published wetting, mostly read at second hand (Samsonov 1980, Xiao 1996, Nicholas 1998, Frage 2002, and others). Nearly all is of liquid drops, whose works were divided by 0.78, the median ratio of the liquids' measured tensions to the calculated surface energies. Only six pairs on these crystals were scored, too few for a verdict. Changes between Ag, Cu, Co and Ni on TiN were 0.89 J/m² off, against 1.68 for predicting none. The one change of substrate was 2.7 J/m² off, against a single doubtful angle for Co on ZrN, so the least change is supported only for a change of metal. On TiN and TiC, Ag, Cu, Co and Sn came out 0.5 to 1.2 J/m² too high. Pairs that reacted in the laboratory or were disputed were left out, though some are allowed here, such as Co on TiC. The angle was not scored, and the height is unchecked. Those six are all on the rock salt structure. Two that were found later, Cu on Mo₂C and Ag on Ti₂SnC, were missed by 0.1 and 0.2 J/m². The second was calculated to wet fully, so its value is just twice silver's surface energy. The other structures are unchecked, as are films of Sb, Bi and compounds.", "properties": {"work of adhesion": {"bar": "missed, with an error in a change of 1.30 J/m² where at most 0.45 was allowed, on 4 independent changes where 8 were needed", "least_change_taken_as_resolved": "1.5 J/m²"}}}, "warnings": ["This face's ending names its highest atoms, or an ionic crystal's highest cation, which needn't make up its whole outer plane.", "This method makes chromium far too magnetic, with 2.4 to 2.8 μB inside test films and a lattice constant of 2.945 Å in our DFT code, and 2.7 μB and 2.950 Å for the crystal in VASP, against a measured 0.62 μB and 2.884 Å (as quoted by Harris-Lee et al. 2021, arXiv:2103.02532). Held nonmagnetic, in cells of other strains, its surface energy was a quarter higher, and its work to part about 0.1 J/m² higher on three oxides and 1.0 higher on one nitride. So its values needn't be real chromium's.", "The pair was screened for reactions by a potential with no spin, which can miss this metal's."], "caution": "Some of these results are doubtful; see the notes after them.", "work_of_adhesion_J_per_m2": 3.95, "work_to_part_J_per_m2": 3.95, "work_to_part_before_sides_relax_J_per_m2": 4.05, "work_to_part_by_PET_MAD_J_per_m2": 4.11, "given_back_as_sides_relax_J_per_m2": {"film": 0.05, "ceramic": 0.06}, "contact_angle_degrees": 75, "metal_surface_energy_J_per_m2": 3.13, "ceramic_surface_energy_mean_of_both_faces_J_per_m2": 2.72, "first_layer_above_highest_ceramic_atom_angstrom": 2.28, "first_layer_to_nearest_ceramic_atom": {"Cr–Al": {"least_angstrom": 2.55, "mean_angstrom": 2.6, "film_atoms": 12, "film_atoms_near_the_least": 12, "near_means_within_angstrom": 0.35}, "Cr–V": {"least_angstrom": 4.43, "mean_angstrom": 4.6, "film_atoms": 12, "film_atoms_near_the_least": 12, "near_means_within_angstrom": 0.35}, "Cr–C": {"least_angstrom": 5.56, "mean_angstrom": 5.69, "film_atoms": 12, "film_atoms_near_the_least": 12, "near_means_within_angstrom": 0.35}}, "in_the_top_angstrom_of_a_cell_of_the_bare_face": "1 Al", "area_angstrom2": 71.8, "film_principal_strains": [-0.002, -0.0221], "angle_as_laid_between_film_shortest_in_plane_bond_and_face_shortest_repeat_degrees": 19.1, "k_mesh": [5, 2, 1], "crystals": ["V₂AlC is indexed in P63/mmc, with a = 2.880 Å, c = 13.098 Å, as DFT relaxed it. It started from the Materials Project's entry mp-1025497, which PET-MAD relaxed first."], "structure_relaxed_by_PET_MAD": {"cell_angstrom": [[4.32, 2.494, 0.0], [-7.2, 12.471, 0.0], [0.0, 0.0, 30.213]], "elements": ["Al", "Al", "Al", "Al", "Al", "Al", "Al", "Al", "Al", "Al", "V", "V", "V", "V", "V", "V", "V", "V", "V", "V", "C", "C", "C", "C", "C", "C", "C", "C", "C", "C", "V", "V", "V", "V", "V", "V", "V", "V", "V", "V", "Al", "Al", "Al", "Al", "Al", "Al", "Al", "Al", "Al", "Al", "V", "V", "V", "V", "V", "V", "V", "V", "V", "V", "C", "C", "C", "C", "C", "C", "C", "C", "C", "C", "V", "V", "V", "V", "V", "V", "V", "V", "V", "V", "Cr", "Cr", "Cr", "Cr", "Cr", "Cr", "Cr", "Cr", "Cr", "Cr", "Cr", "Cr", "Cr", "Cr", "Cr", "Cr", "Cr", "Cr", "Cr", "Cr", "Cr", "Cr", "Cr", "Cr", "Cr", "Cr", "Cr", "Cr", "Cr", "Cr", "Cr", "Cr", "Cr", "Cr", "Cr", "Cr", "Cr", "Cr", "Cr", "Cr", "Cr", "Cr", "Cr", "Cr", "Cr", "Cr", "Cr", "Cr"], "positions_angstrom": [[-1.287, 10.729, 16.466], [-4.548, 10.858, 16.54], [0.032, 8.34, 16.534], [-2.772, 8.456, 16.44], [1.212, 5.87, 16.54], [-1.502, 5.718, 16.472], [2.988, 3.468, 16.44], [0.153, 3.247, 16.466], [-2.942, 13.2, 16.472], [1.472, 0.858, 16.534], [-4.314, 9.166, 14.289], [-2.888, 11.617, 14.29], [-2.885, 6.654, 14.29], [-1.418, 9.146, 14.274], [-1.448, 4.134, 14.29], [-0.024, 6.654, 14.286], [0.022, 1.664, 14.274], [1.446, 4.178, 14.289], [-5.784, 11.642, 14.286], [2.875, 1.666, 14.29], [-1.451, 12.471, 13.169], [-4.326, 12.467, 13.172], [0.004, 9.987, 13.156], [-2.875, 9.973, 13.154], [1.434, 7.479, 13.172], [-1.448, 7.482, 13.156], [2.885, 4.985, 13.154], [-0.011, 4.988, 13.169], [4.312, 2.494, 13.156], [1.444, 2.504, 13.156], [-1.44, 10.812, 12.032], [-4.326, 10.809, 12.034], [0.003, 8.31, 12.029], [-2.881, 8.313, 12.031], [1.433, 5.82, 12.034], [-1.447, 5.813, 12.037], [2.879, 3.324, 12.031], [-0.0, 3.33, 12.032], [-2.887, 13.296, 12.037], [1.443, 0.828, 12.029], [-4.32, 9.145, 9.853], [-2.88, 11.639, 9.853], [-2.88, 6.651, 9.853], [-1.44, 9.145, 9.853], [-1.44, 4.157, 9.853], [0.0, 6.651, 9.853], [0.0, 1.663, 9.853], [1.44, 4.157, 9.853], [-5.76, 11.639, 9.853], [2.88, 1.663, 9.853], [-1.442, 10.809, 7.694], [-4.322, 10.81, 7.694], [-0.002, 8.315, 7.694], [-2.882, 8.315, 7.694], [1.438, 5.821, 7.694], [-1.442, 5.821, 7.694], [2.878, 3.327, 7.694], [-0.002, 3.327, 7.694], [-2.882, 13.304, 7.694], [1.438, 0.833, 7.694], [-1.442, 12.473, 6.545], [-4.322, 12.473, 6.545], [-0.002, 9.979, 6.545], [-2.882, 9.979, 6.545], [1.438, 7.484, 6.545], [-1.442, 7.484, 6.545], [2.878, 4.99, 6.545], [-0.002, 4.99, 6.545], [4.318, 2.496, 6.545], [1.438, 2.496, 6.545], [-4.322, 9.148, 5.5], [-2.882, 11.642, 5.5], [-2.882, 6.653, 5.5], [-1.442, 9.148, 5.5], [-1.442, 4.159, 5.5], [-0.002, 6.653, 5.5], [-0.002, 1.665, 5.5], [1.438, 4.159, 5.5], [-5.762, 11.642, 5.5], [2.878, 1.665, 5.5], [-4.841, 15.235, 18.733], [-2.024, 14.103, 18.655], [-3.105, 19.148, 18.731], [-8.415, 21.566, 18.647], [-5.736, 20.296, 18.692], [-6.59, 25.242, 18.781], [-2.655, 16.578, 18.647], [-4.296, 12.813, 18.692], [-5.15, 17.76, 18.781], [-6.28, 22.717, 18.733], [-7.784, 19.091, 18.655], [-8.865, 24.136, 18.731], [-3.921, 17.182, 20.656], [-1.29, 15.92, 20.684], [-6.542, 18.448, 20.672], [-7.53, 23.4, 20.655], [-4.879, 22.176, 20.644], [-10.152, 24.697, 20.654], [-3.439, 14.693, 20.644], [-7.982, 25.931, 20.672], [-6.09, 15.917, 20.655], [-7.05, 20.909, 20.684], [-4.392, 19.708, 20.654], [-9.681, 22.17, 20.656], [-4.759, 15.315, 22.63], [-2.119, 14.068, 22.63], [-3.079, 19.056, 22.63], [-8.359, 21.55, 22.63], [-5.719, 20.303, 22.63], [-6.679, 25.291, 22.63], [-2.599, 16.562, 22.63], [-4.279, 12.82, 22.63], [-5.239, 17.809, 22.63], [-6.199, 22.797, 22.63], [-7.879, 19.056, 22.63], [-8.839, 24.044, 22.63], [-3.919, 17.185, 24.713], [-1.279, 15.938, 24.713], [-6.559, 18.432, 24.713], [-7.519, 23.42, 24.713], [-4.879, 22.174, 24.713], [-10.159, 24.668, 24.713], [-3.439, 14.691, 24.713], [-7.999, 25.915, 24.713], [-6.079, 15.938, 24.713], [-7.039, 20.926, 24.713], [-4.399, 19.679, 24.713], [-9.679, 22.174, 24.713]]}, "structure_relaxed_by_DFT": {"cell_angstrom": [[4.32, 2.494, 0.0], [-7.2, 12.471, 0.0], [0.0, 0.0, 30.213]], "elements": ["Al", "Al", "Al", "Al", "Al", "Al", "Al", "Al", "Al", "Al", "V", "V", "V", "V", "V", "V", "V", "V", "V", "V", "C", "C", "C", "C", "C", "C", "C", "C", "C", "C", "V", "V", "V", "V", "V", "V", "V", "V", "V", "V", "Al", "Al", "Al", "Al", "Al", "Al", "Al", "Al", "Al", "Al", "V", "V", "V", "V", "V", "V", "V", "V", "V", "V", "C", "C", "C", "C", "C", "C", "C", "C", "C", "C", "V", "V", "V", "V", "V", "V", "V", "V", "V", "V", "Cr", "Cr", "Cr", "Cr", "Cr", "Cr", "Cr", "Cr", "Cr", "Cr", "Cr", "Cr", "Cr", "Cr", "Cr", "Cr", "Cr", "Cr", "Cr", "Cr", "Cr", "Cr", "Cr", "Cr", "Cr", "Cr", "Cr", "Cr", "Cr", "Cr", "Cr", "Cr", "Cr", "Cr", "Cr", "Cr", "Cr", "Cr", "Cr", "Cr", "Cr", "Cr", "Cr", "Cr", "Cr", "Cr", "Cr", "Cr"], "positions_angstrom": [[-1.325, 10.731, 16.37], [-4.486, 10.858, 16.421], [0.034, 8.336, 16.442], [-2.775, 8.418, 16.353], [1.274, 5.869, 16.421], [-1.477, 5.736, 16.371], [2.985, 3.43, 16.353], [0.115, 3.249, 16.37], [-2.917, 13.219, 16.371], [1.474, 0.854, 16.442], [-4.313, 9.161, 14.243], [-2.88, 11.621, 14.251], [-2.886, 6.66, 14.249], [-1.424, 9.147, 14.227], [-1.44, 4.139, 14.251], [-0.025, 6.664, 14.245], [0.016, 1.665, 14.227], [1.447, 4.173, 14.243], [-5.784, 11.653, 14.245], [2.874, 1.672, 14.249], [-1.446, 12.476, 13.136], [-4.323, 12.471, 13.14], [0.004, 9.987, 13.118], [-2.875, 9.978, 13.115], [1.437, 7.482, 13.14], [-1.447, 7.485, 13.116], [2.885, 4.989, 13.115], [-0.006, 4.993, 13.136], [4.313, 2.497, 13.115], [1.444, 2.504, 13.118], [-1.44, 10.815, 11.996], [-4.325, 10.813, 12.0], [0.004, 8.315, 11.994], [-2.88, 8.317, 11.995], [1.435, 5.825, 12.0], [-1.444, 5.818, 12.001], [2.88, 3.329, 11.995], [-0.0, 3.333, 11.996], [-2.884, 13.301, 12.002], [1.444, 0.832, 11.994], [-4.32, 9.145, 9.853], [-2.88, 11.639, 9.853], [-2.88, 6.651, 9.853], [-1.44, 9.145, 9.853], [-1.44, 4.157, 9.853], [0.0, 6.651, 9.853], [0.0, 1.663, 9.853], [1.44, 4.157, 9.853], [-5.76, 11.639, 9.853], [2.88, 1.663, 9.853], [-1.442, 10.809, 7.694], [-4.322, 10.81, 7.694], [-0.002, 8.315, 7.694], [-2.882, 8.315, 7.694], [1.438, 5.821, 7.694], [-1.442, 5.821, 7.694], [2.878, 3.327, 7.694], [-0.002, 3.327, 7.694], [-2.882, 13.304, 7.694], [1.438, 0.833, 7.694], [-1.442, 12.473, 6.545], [-4.322, 12.473, 6.545], [-0.002, 9.979, 6.545], [-2.882, 9.979, 6.545], [1.438, 7.484, 6.545], [-1.442, 7.484, 6.545], [2.878, 4.99, 6.545], [-0.002, 4.99, 6.545], [4.318, 2.496, 6.545], [1.438, 2.496, 6.545], [-4.322, 9.148, 5.5], [-2.882, 11.642, 5.5], [-2.882, 6.653, 5.5], [-1.442, 9.148, 5.5], [-1.442, 4.159, 5.5], [-0.002, 6.653, 5.5], [-0.002, 1.665, 5.5], [1.438, 4.159, 5.5], [-5.762, 11.642, 5.5], [2.878, 1.665, 5.5], [-4.799, 15.229, 18.749], [-2.062, 14.098, 18.671], [-3.064, 19.101, 18.748], [-8.42, 21.548, 18.649], [-5.672, 20.265, 18.694], [-6.631, 25.235, 18.794], [-2.66, 16.56, 18.649], [-4.231, 12.783, 18.694], [-5.191, 17.753, 18.794], [-6.239, 22.711, 18.748], [-7.822, 19.086, 18.671], [-8.824, 24.09, 18.748], [-3.903, 17.158, 20.831], [-1.275, 15.914, 20.815], [-6.543, 18.428, 20.829], [-7.517, 23.389, 20.828], [-4.865, 22.153, 20.804], [-10.139, 24.666, 20.824], [-3.425, 14.67, 20.804], [-7.983, 25.91, 20.829], [-6.077, 15.907, 20.828], [-7.035, 20.903, 20.815], [-4.379, 19.677, 20.824], [-9.663, 22.146, 20.831], [-4.748, 15.298, 22.928], [-2.108, 14.051, 22.928], [-3.068, 19.039, 22.928], [-8.348, 21.533, 22.928], [-5.708, 20.286, 22.928], [-6.668, 25.274, 22.928], [-2.588, 16.545, 22.928], [-4.268, 12.804, 22.928], [-5.228, 17.792, 22.928], [-6.188, 22.78, 22.928], [-7.868, 19.039, 22.928], [-8.828, 24.027, 22.928], [-3.908, 17.168, 25.01], [-1.268, 15.921, 25.01], [-6.548, 18.416, 25.01], [-7.508, 23.404, 25.01], [-4.868, 22.157, 25.01], [-10.148, 24.651, 25.01], [-3.428, 14.674, 25.01], [-7.988, 25.898, 25.01], [-6.068, 15.921, 25.01], [-7.028, 20.91, 25.01], [-4.388, 19.662, 25.01], [-9.668, 22.157, 25.01]]}, "notes_on_the_results": {"warnings": ["Some of the ceramic's atoms have moments in the joined cell, so its bare slab was relaxed with spin too, from those moments. That lowered it by 0.02 J/m², with moments that ended at up to 0.44 μB. The work to part allows for this, though only roughly, since the two cells' moments needn't be arranged alike. The ceramic's surface energy doesn't."]}, "run_times": ["search of a film's placings with PET-MAD (128 atoms): 68 s on 16 vCPUs (AMD EPYC).", "r²SCAN+rVV10 relaxation of a slab in our DFT code (128 atoms): 3,020 s on 60 vCPUs (AMD EPYC).", "r²SCAN+rVV10 relaxation of a slab in our DFT code, 6 runs (48 to 80 atoms): 51 to 534 s each on 16 vCPUs (AMD EPYC, Intel Xeon)."]}